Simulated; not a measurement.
{"formula": "Cs2RbF3", "space_group": "Immm", "property": "relaxed structure and formation energy", "method": {"name": "r²SCAN", "program": "dft", "known_error": "On oxides and halides in our tests, it missed measured formation enthalpies by 0.07 eV per atom and volumes by 1% on average. Its competing phases and elements may have used any of our builds. Put on one zero, their energies agreed within 0.13 meV per atom in nine of ten, but about one magnetic run in fifty ended in another state."}, "notes": ["A learned potential took the relaxation's first steps, and DFT finished it. No distortion of lower symmetry was looked for, except any that an order of spins or orbitals brings, so the crystal may be unstable against one.", "The hull is built from a list of measured and predicted phases of these elements, in the same method. Most of those were relaxed by a learned potential and then loosely by DFT, which in a few left the potential's cell as it was.", "A label such as F1 counts that element's sites, in the structure's order.", "The formation energy is relative to bcc Cs, bcc Rb and F₂ molecules.", "Our list of phases has no other structure of this formula, so none was compared.", "The gap of a halide in r²SCAN is typically 25 to 35% too narrow, by our tests."], "structure": {"cell": {"a": 4.155, "b": 5.897, "c": 12.522}, "sites": [["Cs", "4i", 0, 0, 0.3328], ["Rb", "2a", 0, 0, 0], ["F", "2d", 0.5, 0, 0.5], ["F", "4j", 0.5, 0, 0.1544]], "relaxed_in": "r²SCAN", "before_relaxation": {"source": "a calculated one from the Alexandria database", "space_group": "Immm", "cell": {"a": 4.221, "b": 5.977, "c": 12.718}, "sites": [["Cs", "4i", 0, 0, 0.3342], ["Rb", "2a", 0, 0, 0], ["F", "2d", 0.5, 0, 0.5], ["F", "4j", 0.5, 0, 0.1562]]}}, "values": {"formation_energy_eV_per_atom": -2.854, "energy_above_hull_meV_per_atom": 7, "cohesive_energy_eV_per_atom": 3.65, "band_gap_eV": 6.13, "gap_is_direct": false, "least_direct_gap_eV": 6.15, "density_g_per_cm3": 4.42, "volume_Å3_per_atom": 25.57, "magnetic_order": "none", "dimensions_of_bonding": 3, "is_polar": false, "nearest_neighbours_Å": {"Rb–F": 2.84, "Cs–F": 2.95}, "neighbours": {"Cs": "6 F (4 at 2.95 and 2 at 3.05 Å) [CsF₆ octahedron, angles 86 to 92°]", "Rb": "6 F (4 at 2.84 and 2 at 2.95 Å) [RbF₆ octahedron, angles 86 to 94°]", "F1": "2 Rb at 2.95 Å and 4 Cs at 2.95 Å", "F2": "2 Rb at 2.84 Å and 4 Cs (2 at 2.95 and 2 at 3.05 Å)"}, "lowest_mixture_of_other_formulas": [{"formula": "CsF", "space_group": "Fm-3m", "share_of_atoms": 0.667, "formation_energy_eV_per_atom": -2.856, "structure_is_from": "the Materials Project"}, {"formula": "RbF", "space_group": "Fm-3m", "share_of_atoms": 0.333, "formation_energy_eV_per_atom": -2.87, "structure_is_from": "the Materials Project"}], "energy_above_that_mixture_meV_per_atom": 7}, "notes_on_the_results": {"notes": ["The relaxed crystal is itself among the listed phases, one from Alexandria.", "No moments survive from a start with parallel spins.", "The band gap is indirect, from the zone-boundary point k = (0, 0, 1) to Γ. The least direct gap lies at Γ. Here k is in the reciprocal axes of the conventional cell."]}, "run_times": {"relaxation_and_ground_state": ["The learned potential PET-MAD, first guess at the structure, which DFT may not use (6 atoms): 11 s on 4 vCPUs (AMD EPYC).", "r²SCAN single point, 2 runs (6 atoms): 15 s (243 k-points) and 17 s (64 k-points, spin-polarised) on 4 vCPUs (Intel Xeon).", "r²SCAN relaxation (6 atoms, 64 k-points, 2 steps): 8 s on 4 vCPUs (Intel Xeon).", "r²SCAN single point with band energies, 2 runs (6 atoms, 64 k-points): 7 s (bands at 19 k-points) and 12 s (bands at 79 k-points) on 4 vCPUs (Intel Xeon).", "Together these used 4.7 vCPU-minutes."]}}